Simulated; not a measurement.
{"formula": "BaPd2S4", "space_group": "P2_1/m", "property": "elastic stiffness", "method": {"name": "r²SCAN, from the stresses under strains of about 1% with the atoms relaxed, at 0 K", "program": "dft", "known_error": "In our tests of r²SCAN on semiconductors and insulators without moments, the bulk modulus was typically 6% from the measured one (167 crystals), and the shear modulus 4%, mostly too high (57)."}, "notes": ["The constants are the independent ones, in Voigt's notation, with x along a and y in the plane of a and b.", "The first three moduli are a polycrystal's, as Hill's means of Reuss's and Voigt's bounds, and they give the sound speeds and the Debye temperature. The hydrostatic bulk modulus is a single crystal's, in the limit of zero pressure. The minimum conductivity is Cahill's estimate of what vibrations alone would carry in the same solid fully disordered, at high temperature, and isn't the crystal's.", "An elastically stable crystal can still have unstable vibrations."], "values": {"bulk_modulus_GPa": 52.3, "shear_modulus_GPa": 21.2, "young_modulus_GPa": 56.1, "poisson_ratio": 0.32, "elastically_stable": true, "elastic_constants_GPa": {"C11": 86.5, "C12": 42.8, "C13": 43.5, "C22": 97.6, "C23": 32.6, "C33": 64.6, "C44": 19.5, "C55": 23.9, "C66": 25.6, "C15": -10.3, "C25": -13.6, "C35": 0.6, "C46": -4.2}, "density_g_per_cm3": 5.05, "hydrostatic_bulk_modulus_GPa": 50.5, "bulk_modulus_bounds_GPa": [50.5, 54.1], "shear_modulus_bounds_GPa": [20.0, 22.5], "universal_anisotropy_index": 0.69, "bulk_over_shear_modulus": 2.46, "young_moduli_along_x_y_z_GPa": [49.5, 69.0, 38.9], "linear_compressibilities_along_x_y_z_per_TPa": [4.53, 5.8, 9.45], "longitudinal_sound_speed_km_per_s": 3.99, "transverse_sound_speed_km_per_s": 2.05, "mean_sound_speed_km_per_s": 2.3, "debye_temperature_K": 242, "minimum_lattice_thermal_conductivity_W_per_m_K": 0.57}, "structure": {"cell": {"a": 6.753, "b": 6.82, "c": 7.269, "beta": 110.05}, "sites": [["Ba", "2e", 0.285, 0.25, 0.4945], ["Pd", "2a", 0, 0, 0], ["Pd", "2e", 0.517, 0.25, 0.0109], ["S", "2e", 0.0263, 0.25, 0.7876], ["S", "2e", 0.7964, 0.25, 0.5094], ["S", "4f", 0.3675, 0.0046, 0.1443]], "relaxed_in": "r²SCAN", "starting_structure": "a calculated one from the Materials Project"}, "ground_state": {"method": "r²SCAN", "program": "dft", "energy_above_hull_meV_per_atom": 0, "magnetic_order": "none"}, "notes_on_the_results": {"notes": ["The remaining notes are on the crystal's structure and ground state.", "At its size, the gap in r²SCAN is typically 20 to 40% too narrow, by our tests, and can be under half the real one."]}, "run_times": {"this_property": ["r²SCAN relaxation in a fixed cell for the elastic constants, 9 runs (14 atoms, 72 k-points): from 22 s (3 steps) to 65 s (5 steps) on 4 vCPUs, summing to 5.9 min."]}}